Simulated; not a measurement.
{"formula": "InPO4", "space_group": "Cmcm", "property": "doping limits", "method": {"name": "r²SCAN supercells of the charged native defects, at one k-point, corrected for their size, and set against HSE06's band edges", "program": "VASP 6.6.1, with our DFT code for the band edges and the permittivity, and pydefect 0.10.1 for the correction", "known_error": "Where two crystals' limits differed by 0.75 eV or more, the one with the lower value had reached the higher measured carrier density in 26 of 26 p-type pairs, mostly against three oxides, and 36 of 47 n-type ones, and in wide gaps the limits can be too hopeful by 0.7 eV or more."}, "notes": ["The limits are from vacancies of In, P and O; the vacancy of a whole PO₄ ion; interstitial In, P and O; the antisites O on P, O on In, P on O, P on In, In on O and In on P. Net charges are in brackets, with any spin. With its electrons paired, each is taken at its usual charges, or, if it has none, at growing charges of both signs, up to one that is too great for it, and beyond 4 only as far as its ions' full charges lead. Unpaired electrons are tried where one of those states has a level for them. A listed state needn't be the defect's stable one anywhere in the gap, and at a high charge may include carriers that the host traps beside it. No molecular ion was calculated as an interstitial. The supercell has 96 atoms, and its images lie 10.7 Å apart. There, at one mean-value k-point, away from Γ, VASP relaxed 115 defect structures with PBEsol, and then, with r²SCAN, each defect's best at each charge that it held. A relaxation stops, often at its first step in the second functional, once it is predicted to gain under 4 meV more in the first or 8 meV in the second, and that gain is counted. One that runs out of steps may have up to 50 meV left. The size correction (after Kumagai and Oba) uses a static permittivity of 6.1 to 11.8 by axis.", "A limit is the Fermi level at which the first of these native defects costs nothing, and says nothing of whether a dopant dissolves or is shallow.", "The remaining notes are on the crystal's structure and ground state.", "The gap in r²SCAN is typically 20 to 30% too narrow, by our tests."], "caution": "Some of these results are doubtful; see the notes after them.", "values": {"host_band_gap_eV": 4.46, "p_type_limit_above_valence_band_eV": 0.75, "n_type_limit_below_conduction_band_eV": -0.56, "growth_for_these_limits": "the best for each doping", "are_only_lower_bounds": true}, "structure": {"cell": {"a": 5.334, "b": 8.029, "c": 6.813}, "sites": [["In", "4a", 0, 0, 0], ["P", "4c", 0, 0.3528, 0.25], ["O", "8f", 0, 0.2537, 0.0609], ["O", "8g", 0.239, 0.4666, 0.25]], "relaxed_in": "r²SCAN", "starting_structure": "a measured one from the Crystallography Open Database"}, "ground_state": {"method": "r²SCAN", "program": "our DFT code", "energy_above_hull_meV_per_atom": 0, "magnetic_order": "none"}, "notes_on_the_results": {"notes": ["Aligned by the mean electrostatic potential, HSE06's valence-band top lies 0.84 eV below r²SCAN's, and its conduction-band bottom 0.30 eV above r²SCAN's, whose gap is 3.32 eV with the supercell's settings. The chemical potentials are bounded by the crystal's competing phases, calculated in our DFT code with r²SCAN at 0 K, and by O₂ at 1000 K and 1 bar, with free energies from CODATA and the NIST-JANAF tables. Any lower form of its own formula is ignored.", "p-type limit: 0.75 eV, counted from the valence-band top into the gap. With the Fermi level there, interstitial In (3+) costs nothing. This is in the growth that favours p-type doping most, with chemical potentials, counted from the elements at 0 K, of −3.88 eV for In, −5.24 eV for P and −1.10 eV for O, in equilibrium with O₂ gas at 1000 K and 1 bar and solid InP₃O₉ from the Materials Project.", "In that growth, with the Fermi level at the valence-band top, the formation energies, in the order in which the donors would pin it, are −2.24 eV for interstitial In (3+), −0.66 eV for the PO₄ vacancy (3+), −0.12 eV for the O vacancy (2+), 0.62 eV for In on O (5+), 1.27 eV for interstitial P (5+), 1.29 eV for In on O (4+, spin 1/2), 0.98 eV for In on O (3+), 0.67 eV for P on In (2+), 0.83 eV for interstitial In (2+, spin 1/2), 2.15 eV for interstitial P (4+, spin 1/2), 4.02 eV for P on O (5+), 2.39 eV for the PO₄ vacancy (2+, spin 1/2), 4.83 eV for P on O (4+, spin 1/2), 3.93 eV for P on O (3+), 1.38 eV for the O vacancy (+, spin 1/2), 3.40 eV for In on O (2+, spin 1/2), 5.44 eV for P on O (2+, spin 1/2), 3.73 eV for P on In (+, spin 1/2), 3.88 eV for interstitial In (+), 5.83 eV for In on O (+), 6.76 eV for P on O (+), 7.71 eV for O on In (+) and 10.17 eV for O on P (+). Where a defect costs more at a greater charge, by these energies it never takes that charge with the Fermi level in the gap. Interstitial In (3+) has 6 O at 2.10 to 2.35 Å.", "n-type limit: −0.56 eV, counted from the conduction-band bottom into the gap, and so inside the band. Only with the Fermi level there would the In vacancy (3−) cost nothing. In a gap this wide, the error in that edge leaves it open whether n-type doping is hindered. This is in the growth that favours n-type doping most, with chemical potentials, counted from the elements at 0 K, of −0.14 eV for In, −0.62 eV for P and −3.19 eV for O, in equilibrium with solid InP from the Materials Project and solid In₃(PO₄)₂ from the Materials Project.", "In that growth, with the Fermi level at the conduction-band bottom, the formation energies, in the order in which the acceptors would pin it, are 1.69 eV for the In vacancy (3−), 3.16 eV for interstitial O (2−), 8.01 eV for the P vacancy (5−), 3.93 eV for the In vacancy (2−, spin 1/2), 5.90 eV for In on O (3−), 2.05 eV for P on O (−), 4.17 eV for In on P (2−), 8.43 eV for the P vacancy (4−, spin 1/2), 6.80 eV for O on In (3−), 12.54 eV for O on P (5−), 5.50 eV for In on O (2−, spin 1/2), 12.48 eV for O on P (4−, spin 1/2), 7.81 eV for O on In (2−, spin 1/2), 4.04 eV for In on O (−), 12.88 eV for O on P (3−), 4.93 eV for interstitial O (−, spin 1/2), 6.02 eV for In on P (−, spin 1/2), 13.43 eV for O on P (2−, spin 1/2), 10.38 eV for O on In (−, spin 1) and 15.05 eV for O on P (−). Where a defect costs more at a greater charge, by these energies it never takes that charge with the Fermi level in the gap. Around the In vacancy (3−), its 6 nearest O (at first 2.08 to 2.22 Å away) move about 0.2 Å outwards.", "HSE06 often falls short in a gap this wide. DD-RSH-CAM, a hybrid whose exact exchange follows the crystal's screening in r²SCAN, puts the band edges 6.6 eV apart, by our DFT code and without spin–orbit coupling. In oxides that is often 0.5 eV or more too wide. With its edges in place of HSE06's, the same defects would give a p-type limit of 2.28 eV and an n-type limit of 0.06 eV. That can't be trusted across so large a difference, but the limits from HSE06 are probably too hopeful.", "O on P (3+), O on P (2+), O on In (3+), O on In (2+), P on O (7+) and P on O (6+) are left out, since each doesn't hold that charge here, and takes electrons from the valence band or from distant atoms. O on P (7−), O on P (6−), O on In (5−), O on In (4−), P on O (3−), P on O (2−), In on P (4−) and In on P (3−) are left out, since each doesn't hold that charge here, and gives electrons to the conduction band or to distant atoms. Whether a defect holds a charge was tested only in PBEsol or r²SCAN, so a state that is left out might be held with the Fermi level between r²SCAN's band edge and HSE06's. Both limits lie beyond r²SCAN's own band edges, so such a state could pin the Fermi level sooner."]}, "run_times": {"this_property": ["Our DFT code, r²SCAN single point (12 atoms, 60 k-points): 4 s on 4 vCPUs (AMD EPYC).", "Our DFT code, HSE06 single point with band energies (12 atoms, 48 k-points, bands at 1 k-point): 19 s on 16 vCPUs (AMD EPYC).", "Our DFT code, r²SCAN single point with band energies (12 atoms, 180 k-points, bands at 4 k-points): 6 s on 4 vCPUs (AMD EPYC).", "Our DFT code, r²SCAN DFPT Γ-point phonons, permittivity and Born charges with their ground state (12 atoms, 60 k-points, further k-points of its own for the field's response): 15 s on 16 vCPUs (AMD EPYC).", "pydefect, finite-size charge corrections, 159 runs: 2 to 4 s each on 4 vCPUs, summing to 7.0 min.", "Our DFT code, r²SCAN DFPT permittivity and Born charges with their ground state (12 atoms, 60 k-points, further k-points of its own for the field's response): 13 s on 16 vCPUs (AMD EPYC).", "Our DFT code, RPA@r²SCAN dielectric matrix at one q-point with its ground state (12 atoms, 4 k-points, 1,310 empty bands, 150 eV screening cutoff): 22 s on 16 vCPUs (AMD EPYC).", "Our DFT code, DD-RSH-CAM single point (12 atoms, 48 k-points): 19 s on 16 vCPUs (Intel Xeon).", "Our DFT code, DD-RSH-CAM's screened stand-in single point with band energies (12 atoms, 48 k-points, bands at 1 k-point): 28 s on 16 vCPUs (AMD EPYC).", "Its runs, timed or not, include those on the perfect crystal, and any on an element, but not those behind its hull of competing phases."]}}